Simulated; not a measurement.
{"material": "In₀.₀₆₂₅Al₀.₀₆₂₅Ga₀.₈₇₅As₀.₆₂₅P₀.₃₁₂₅Sb₀.₀₆₂₅/Ge₀.₉₃₇₅Sn₀.₀₆₂₅ on Ge(110)", "family": "junctions between semiconductors of different families", "design": {"substrate": "Ge", "face": "110", "first": "In0.0625Al0.0625Ga0.875As0.625P0.3125Sb0.0625", "second": "Ge0.9375Sn0.0625"}, "junction": "In₀.₀₆₂₅Al₀.₀₆₂₅Ga₀.₈₇₅As₀.₆₂₅P₀.₃₁₂₅Sb₀.₀₆₂₅/Ge₀.₉₃₇₅Sn₀.₀₆₂₅ on Ge(110)", "substrate": "Ge", "face": "110", "method": "VASP. Each layer is strained to the substrate's lattice and relaxed in r²SCAN+rVV10. Its band edges are HSE06's, plus the shift that spin–orbit coupling gives the valence edge in r²SCAN. A superlattice of the two, relaxed in r²SCAN, lines them up. An alloy's conduction edge is the centre of its lowest unfolded valley. Its valence edge comes from the centre of its cell's three top levels, split again by the standard three-band formula, with its parents' calculated splitting under this strain and the cell's own strength of spin–orbit coupling.", "check_against_measurements": {"summary": "Against 14 measured junctions between families, the barrier for holes missed by 0.38 eV on average and by up to 0.75. Ten have germanium or its tin alloy as one side, six of them from one laboratory, and all ten steps came out too large in size. Only two join a III–V to a II–VI, and both came out about 0.2 eV too small. The other two, with silicon and copper chloride, came out 0.6 eV too small, and silicon-rich layers were left out of these rules after that was seen. Ten were measured on (001), where the offset depends on the interface's make-up, and all were calculated on (110). Barriers for electrons missed by 0.34 on average, their changes were no better than predicting none, and the gaps weren't scored.", "properties": {"barrier for holes": {"bar": "missed, with values 0.38 eV off on average against a bar of 0.34, though its error in a change is 0.17 where predicting no change has 0.49", "least_change_taken_as_resolved": "0.65 eV"}}, "failed": {"barrier for electrons": "an error in a change of 0.34 eV, against a bar of 0.17 and 0.33 for predicting no change"}}, "limits": "The atoms are at rest and the interfaces abrupt. Each layer is taken as coherent and uniform, whether or not it could be grown so. This method's gaps are mostly too small, by up to about 0.3 eV in cubic III–V compounds, 0.5 in cubic II–VI ones and 0.9 in ZnO, so it can close a narrow gap that is really open. Real interfaces between families mix and dope each other, which is left out. Against the centre of the top levels in cells of 256 atoms, in r²SCAN without spin–orbit coupling, an alloy's valence edge was mostly within 0.04 eV, but up to 0.12 too low in alloys of very unlike anions, whose highest, partly localised level lay up to 0.18 above it. The small cell also mixes the valleys, so the conduction edge can lie 0.3 eV above the cell's lowest level, and is then uncertain by about 0.1.", "definition": "A barrier is the step in energy that a carrier meets in passing from the first layer into the second, as the mean of the superlattice's two interfaces. For electrons it is the second layer's conduction edge less the first's, and for holes the first layer's valence edge less the second's.", "barriers_eV": {"HSE06": {"electrons": -0.201, "holes": -0.736}, "HSE06 with spin–orbit coupling": {"electrons": -0.201, "holes": -0.738}}, "alignment_as_calculated": "of type I, with both carriers in the second layer, though its smaller barrier is near enough to zero for the method's error to change the type", "first_layer": {"material": "In0.0625Al0.0625Ga0.875As0.625P0.3125Sb0.0625", "cell": "one special quasirandom structure of 32 atoms", "unstrained_a_by_Vegards_law_A": 5.641, "mean_strain_in_plane_percent": 0.16, "strain_along_growth_axis_percent": -0.08, "mean_tensile_stress_in_plane_GPa": 0.3, "mean_bond_lengths_A": {"Al–As": 2.456, "Al–P": 2.388, "Ga–As": 2.452, "Ga–P": 2.389, "Ga–Sb": 2.555, "In–As": 2.571, "In–P": 2.496, "In–Sb": 2.696}, "band_gap_eV": {"HSE06": 1.523, "HSE06 with spin–orbit coupling": 1.421}, "HSE06_valleys_above_conduction_edge_eV": {"Γ": [0.0], "L": [0.25, 0.25, 0.26, 0.26], "Δ": [0.4, 0.39, 0.37], "X": [0.43, 0.39, 0.4]}, "splitting_of_top_two_valence_bands_from_its_parents_under_this_strain_eV": 0.012, "small_cells_own_highest_level_above_the_valence_edge_eV": 0.025, "structure_before_relaxing": {"cell_A": [[7.99, 0.0, 0.0], [0.0, 11.3, 0.0], [0.0, 0.0, 7.97]], "symbols": ["Ga", "As", "In", "Sb", "Ga", "P", "Ga", "P", "Ga", "As", "Ga", "P", "Ga", "P", "Ga", "P", "Al", "As", "Ga", "As", "Ga", "As", "Ga", "As", "Ga", "As", "Ga", "As", "Ga", "As", "Ga", "As"], "positions_A": [[0.0, 0.0, 0.996], [0.0, 1.412, 2.989], [1.998, 2.825, 2.989], [1.998, 4.238, 0.996], [0.0, 0.0, 4.981], [0.0, 1.412, 6.974], [1.998, 2.825, 6.974], [1.998, 4.238, 4.981], [0.0, 5.65, 0.996], [0.0, 7.062, 2.989], [1.998, 8.475, 2.989], [1.998, 9.888, 0.996], [0.0, 5.65, 4.981], [0.0, 7.062, 6.974], [1.998, 8.475, 6.974], [1.998, 9.888, 4.981], [3.995, 0.0, 0.996], [3.995, 1.412, 2.989], [5.993, 2.825, 2.989], [5.993, 4.238, 0.996], [3.995, 0.0, 4.981], [3.995, 1.412, 6.974], [5.993, 2.825, 6.974], [5.993, 4.238, 4.981], [3.995, 5.65, 0.996], [3.995, 7.062, 2.989], [5.993, 8.475, 2.989], [5.993, 9.888, 0.996], [3.995, 5.65, 4.981], [3.995, 7.062, 6.974], [5.993, 8.475, 6.974], [5.993, 9.888, 4.981]]}, "structure_after_relaxing": {"cell_A": [[7.99, 0.0, 0.0], [0.0, 11.3, 0.0], [0.0, 0.0, 7.971]], "symbols": ["Ga", "As", "In", "Sb", "Ga", "P", "Ga", "P", "Ga", "As", "Ga", "P", "Ga", "P", "Ga", "P", "Al", "As", "Ga", "As", "Ga", "As", "Ga", "As", "Ga", "As", "Ga", "As", "Ga", "As", "Ga", "As"], "positions_A": [[0.037, -0.023, 0.925], [-0.084, 1.288, 2.997], [1.994, 2.786, 3.134], [1.987, 4.315, 0.913], [0.018, -0.047, 5.033], [0.008, 1.375, 6.942], [1.947, 2.756, 6.858], [1.978, 4.325, 5.1], [-0.091, 5.799, 0.944], [0.003, 7.103, 3.017], [1.985, 8.558, 2.987], [1.98, 9.885, 0.975], [0.029, 5.686, 5.046], [-0.006, 7.121, 6.954], [1.952, 8.512, 6.969], [1.983, 9.886, 4.993], [3.952, -0.067, 0.962], [4.084, 1.286, 2.999], [6.005, 2.808, 2.994], [6.015, 4.238, 0.98], [3.975, -0.089, 5.008], [3.983, 1.384, 6.952], [6.038, 2.768, 6.962], [6.007, 4.24, 4.994], [4.098, 5.749, 0.98], [3.989, 7.102, 3.017], [6.001, 8.501, 3.012], [6.004, 9.868, 0.963], [3.96, 5.637, 5.015], [4.004, 7.126, 6.954], [6.043, 8.449, 6.951], [6.006, 9.872, 5.011]]}}, "second_layer": {"material": "Ge0.9375Sn0.0625", "cell": "one special quasirandom structure of 32 atoms", "unstrained_a_by_Vegards_law_A": 5.705, "mean_strain_in_plane_percent": -0.96, "strain_along_growth_axis_percent": 0.59, "mean_tensile_stress_in_plane_GPa": -1.8, "mean_bond_lengths_A": {"Ge–Ge": 2.445, "Ge–Sn": 2.568}, "band_gap_eV": {"HSE06": 0.585, "HSE06 with spin–orbit coupling": 0.482}, "HSE06_valleys_above_conduction_edge_eV": {"L": [0.16, 0.18, 0.0, 0.01], "Γ": [0.06], "Δ": [0.37, 0.37, 0.25], "X": [0.48, 0.53, 0.34]}, "splitting_of_top_two_valence_bands_from_its_parents_under_this_strain_eV": 0.075, "small_cells_own_highest_level_above_the_valence_edge_eV": 0.0, "structure_before_relaxing": {"cell_A": [[7.99, 0.0, 0.0], [0.0, 11.3, 0.0], [0.0, 0.0, 8.115]], "symbols": ["Ge", "Ge", "Ge", "Ge", "Ge", "Ge", "Ge", "Ge", "Ge", "Ge", "Ge", "Ge", "Ge", "Sn", "Ge", "Ge", "Ge", "Ge", "Ge", "Ge", "Ge", "Ge", "Ge", "Ge", "Ge", "Ge", "Ge", "Ge", "Ge", "Ge", "Ge", "Sn"], "positions_A": [[0.0, 0.0, 1.014], [0.0, 1.412, 3.043], [1.998, 2.825, 3.043], [1.998, 4.238, 1.014], [0.0, 0.0, 5.072], [0.0, 1.412, 7.101], [1.998, 2.825, 7.101], [1.998, 4.238, 5.072], [0.0, 5.65, 1.014], [0.0, 7.062, 3.043], [1.998, 8.475, 3.043], [1.998, 9.888, 1.014], [0.0, 5.65, 5.072], [0.0, 7.062, 7.101], [1.998, 8.475, 7.101], [1.998, 9.888, 5.072], [3.995, 0.0, 1.014], [3.995, 1.412, 3.043], [5.993, 2.825, 3.043], [5.993, 4.238, 1.014], [3.995, 0.0, 5.072], [3.995, 1.412, 7.101], [5.993, 2.825, 7.101], [5.993, 4.238, 5.072], [3.995, 5.65, 1.014], [3.995, 7.062, 3.043], [5.993, 8.475, 3.043], [5.993, 9.888, 1.014], [3.995, 5.65, 5.072], [3.995, 7.062, 7.101], [5.993, 8.475, 7.101], [5.993, 9.888, 5.072]]}, "structure_after_relaxing": {"cell_A": [[7.99, 0.0, 0.0], [0.0, 11.3, 0.0], [0.0, 0.0, 8.116]], "symbols": ["Ge", "Ge", "Ge", "Ge", "Ge", "Ge", "Ge", "Ge", "Ge", "Ge", "Ge", "Ge", "Ge", "Sn", "Ge", "Ge", "Ge", "Ge", "Ge", "Ge", "Ge", "Ge", "Ge", "Ge", "Ge", "Ge", "Ge", "Ge", "Ge", "Ge", "Ge", "Sn"], "positions_A": [[0.003, 0.005, 1.016], [0.017, 1.429, 3.03], [2.015, 2.831, 3.028], [2.011, 4.206, 1.03], [0.086, 0.081, 5.074], [0.017, 1.43, 7.116], [1.997, 2.853, 7.116], [2.012, 4.211, 5.055], [0.013, 5.556, 1.098], [0.019, 7.027, 3.023], [2.002, 8.481, 3.04], [2.014, 9.906, 1.027], [-0.002, 5.581, 4.983], [0.014, 7.033, 7.113], [2.08, 8.563, 7.098], [2.018, 9.915, 5.055], [3.994, 0.028, 1.034], [3.98, 1.429, 3.031], [5.977, 2.808, 3.043], [5.975, 4.207, 1.03], [3.916, 0.106, 5.06], [3.98, 1.433, 7.118], [5.994, 2.831, 7.1], [5.976, 4.209, 5.055], [3.975, 5.634, 1.015], [3.981, 7.033, 3.026], [5.995, 8.399, 2.957], [5.977, 9.901, 1.037], [3.994, 5.658, 5.071], [3.972, 7.04, 7.118], [5.901, 8.482, 7.197], [5.981, 9.896, 5.058]]}}, "superlattice_before_relaxing": {"cell_A": [[7.99, 0.0, 0.0], [0.0, 11.3, 0.0], [0.0, 0.0, 32.175]], "symbols": ["Ga", "As", "In", "Sb", "Ga", "P", "Ga", "P", "Ga", "As", "Ga", "P", "Ga", "P", "Ga", "P", "Al", "As", "Ga", "As", "Ga", "As", "Ga", "As", "Ga", "As", "Ga", "As", "Ga", "As", "Ga", "As", "Ga", "As", "In", "Sb", "Ga", "P", "Ga", "P", "Ga", "As", "Ga", "P", "Ga", "P", "Ga", "P", "Al", "As", "Ga", "As", "Ga", "As", "Ga", "As", "Ga", "As", "Ga", "As", "Ga", "As", "Ga", "As", "Ge", "Ge", "Ge", "Ge", "Ge", "Ge", "Ge", "Ge", "Ge", "Ge", "Ge", "Ge", "Ge", "Sn", "Ge", "Ge", "Ge", "Ge", "Ge", "Ge", "Ge", "Ge", "Ge", "Ge", "Ge", "Ge", "Ge", "Ge", "Ge", "Ge", "Ge", "Sn", "Ge", "Ge", "Ge", "Ge", "Ge", "Ge", "Ge", "Ge", "Ge", "Ge", "Ge", "Ge", "Ge", "Sn", "Ge", "Ge", "Ge", "Ge", "Ge", "Ge", "Ge", "Ge", "Ge", "Ge", "Ge", "Ge", "Ge", "Ge", "Ge", "Ge", "Ge", "Sn"], "positions_A": [[0.037, 11.277, 0.925], [7.907, 1.288, 2.997], [1.994, 2.786, 3.134], [1.987, 4.315, 0.913], [0.018, 11.253, 5.033], [0.008, 1.375, 6.942], [1.947, 2.756, 6.858], [1.978, 4.325, 5.1], [7.899, 5.799, 0.944], [0.003, 7.103, 3.017], [1.985, 8.558, 2.987], [1.98, 9.885, 0.975], [0.029, 5.686, 5.046], [7.985, 7.121, 6.954], [1.952, 8.512, 6.969], [1.983, 9.886, 4.993], [3.952, 11.233, 0.962], [4.084, 1.286, 2.999], [6.005, 2.808, 2.994], [6.015, 4.238, 0.98], [3.975, 11.211, 5.008], [3.983, 1.384, 6.952], [6.038, 2.768, 6.962], [6.007, 4.24, 4.994], [4.098, 5.749, 0.98], [3.989, 7.102, 3.017], [6.001, 8.501, 3.012], [6.004, 9.868, 0.963], [3.96, 5.637, 5.015], [4.004, 7.126, 6.954], [6.043, 8.449, 6.951], [6.006, 9.872, 5.011], [0.037, 11.277, 8.896], [7.907, 1.288, 10.968], [1.994, 2.786, 11.106], [1.987, 4.315, 8.885], [0.018, 11.253, 13.005], [0.008, 1.375, 14.914], [1.947, 2.756, 14.829], [1.978, 4.325, 13.071], [7.899, 5.799, 8.916], [0.003, 7.103, 10.988], [1.985, 8.558, 10.958], [1.98, 9.885, 8.946], [0.029, 5.686, 13.018], [7.985, 7.121, 14.925], [1.952, 8.512, 14.941], [1.983, 9.886, 12.965], [3.952, 11.233, 8.934], [4.084, 1.286, 10.97], [6.005, 2.808, 10.966], [6.015, 4.238, 8.952], [3.975, 11.211, 12.979], [3.983, 1.384, 14.923], [6.038, 2.768, 14.933], [6.007, 4.24, 12.965], [4.098, 5.749, 8.951], [3.989, 7.102, 10.989], [6.001, 8.501, 10.983], [6.004, 9.868, 8.934], [3.96, 5.637, 12.986], [4.004, 7.126, 14.926], [6.043, 8.449, 14.922], [6.006, 9.872, 12.982], [0.003, 0.005, 16.958], [0.017, 1.429, 18.973], [2.015, 2.831, 18.97], [2.011, 4.206, 16.973], [0.086, 0.081, 21.016], [0.017, 1.43, 23.059], [1.997, 2.853, 23.059], [2.012, 4.211, 20.998], [0.013, 5.556, 17.041], [0.019, 7.027, 18.966], [2.002, 8.481, 18.983], [2.014, 9.906, 16.97], [7.989, 5.581, 20.925], [0.014, 7.033, 23.056], [2.08, 8.563, 23.041], [2.018, 9.915, 20.998], [3.994, 0.028, 16.976], [3.98, 1.429, 18.974], [5.977, 2.808, 18.986], [5.975, 4.207, 16.973], [3.916, 0.106, 21.003], [3.98, 1.433, 23.061], [5.994, 2.831, 23.043], [5.976, 4.209, 20.998], [3.975, 5.634, 16.958], [3.981, 7.033, 18.969], [5.995, 8.399, 18.9], [5.977, 9.901, 16.979], [3.994, 5.658, 21.014], [3.972, 7.04, 23.061], [5.901, 8.482, 23.14], [5.981, 9.896, 21.001], [0.003, 0.005, 25.074], [0.017, 1.429, 27.089], [2.015, 2.831, 27.086], [2.011, 4.206, 25.088], [0.086, 0.081, 29.132], [0.017, 1.43, 31.175], [1.997, 2.853, 31.175], [2.012, 4.211, 29.114], [0.013, 5.556, 25.157], [0.019, 7.027, 27.082], [2.002, 8.481, 27.099], [2.014, 9.906, 25.086], [7.989, 5.581, 29.041], [0.014, 7.033, 31.172], [2.08, 8.563, 31.157], [2.018, 9.915, 29.114], [3.994, 0.028, 25.092], [3.98, 1.429, 27.09], [5.977, 2.808, 27.102], [5.975, 4.207, 25.089], [3.916, 0.106, 29.119], [3.98, 1.433, 31.177], [5.994, 2.831, 31.159], [5.976, 4.209, 29.114], [3.975, 5.634, 25.073], [3.981, 7.033, 27.085], [5.995, 8.399, 27.016], [5.977, 9.901, 25.095], [3.994, 5.658, 29.13], [3.972, 7.04, 31.177], [5.901, 8.482, 31.256], [5.981, 9.896, 29.117]]}, "superlattice_after_relaxing": {"cell_A": [[7.99, 0.0, 0.0], [0.0, 11.3, 0.0], [0.0, 0.0, 32.175]], "symbols": ["Ga", "As", "In", "Sb", "Ga", "P", "Ga", "P", "Ga", "As", "Ga", "P", "Ga", "P", "Ga", "P", "Al", "As", "Ga", "As", "Ga", "As", "Ga", "As", "Ga", "As", "Ga", "As", "Ga", "As", "Ga", "As", "Ga", "As", "In", "Sb", "Ga", "P", "Ga", "P", "Ga", "As", "Ga", "P", "Ga", "P", "Ga", "P", "Al", "As", "Ga", "As", "Ga", "As", "Ga", "As", "Ga", "As", "Ga", "As", "Ga", "As", "Ga", "As", "Ge", "Ge", "Ge", "Ge", "Ge", "Ge", "Ge", "Ge", "Ge", "Ge", "Ge", "Ge", "Ge", "Sn", "Ge", "Ge", "Ge", "Ge", "Ge", "Ge", "Ge", "Ge", "Ge", "Ge", "Ge", "Ge", "Ge", "Ge", "Ge", "Ge", "Ge", "Sn", "Ge", "Ge", "Ge", "Ge", "Ge", "Ge", "Ge", "Ge", "Ge", "Ge", "Ge", "Ge", "Ge", "Sn", "Ge", "Ge", "Ge", "Ge", "Ge", "Ge", "Ge", "Ge", "Ge", "Ge", "Ge", "Ge", "Ge", "Ge", "Ge", "Ge", "Ge", "Sn"], "positions_A": [[0.046, 11.227, 0.941], [7.906, 1.189, 3.047], [1.998, 2.682, 3.145], [2.015, 4.252, 0.935], [0.017, 11.164, 5.087], [0.007, 1.29, 6.99], [1.947, 2.669, 6.894], [1.973, 4.229, 5.121], [7.869, 5.643, 1.114], [0.008, 7.009, 3.117], [1.994, 8.461, 3.031], [2.01, 9.854, 1.044], [0.03, 5.599, 5.127], [7.984, 7.028, 7.025], [1.948, 8.419, 7.009], [1.975, 9.79, 5.037], [3.952, 11.234, 0.994], [4.077, 1.182, 3.083], [5.987, 2.684, 3.043], [5.96, 4.147, 1.051], [3.969, 11.101, 5.075], [3.982, 1.296, 7.0], [6.037, 2.68, 6.991], [6.008, 4.153, 5.022], [4.1, 5.739, 0.973], [3.987, 7.006, 3.064], [5.996, 8.395, 3.06], [5.983, 9.846, 1.053], [3.955, 5.542, 5.058], [4.0, 7.031, 6.998], [6.041, 8.355, 6.998], [6.008, 9.775, 5.056], [0.038, 11.194, 8.943], [7.905, 1.201, 11.019], [1.995, 2.697, 11.179], [1.986, 4.215, 8.94], [0.019, 11.164, 13.057], [0.016, 1.353, 14.942], [1.946, 2.782, 15.01], [1.982, 4.242, 13.147], [7.9, 5.704, 8.972], [0.004, 7.025, 11.025], [1.986, 8.478, 10.967], [1.98, 9.804, 8.968], [0.027, 5.587, 13.03], [8.0, 7.018, 14.931], [1.945, 8.442, 14.929], [1.981, 9.797, 12.961], [3.949, 11.15, 8.98], [4.083, 1.195, 11.022], [6.001, 2.716, 10.983], [6.012, 4.149, 8.977], [3.971, 11.115, 13.031], [3.982, 1.366, 14.933], [6.047, 2.74, 14.98], [6.006, 4.149, 12.967], [4.094, 5.658, 8.997], [3.989, 7.024, 11.027], [6.001, 8.424, 11.011], [6.001, 9.789, 8.969], [3.965, 5.543, 13.014], [3.991, 7.035, 14.958], [6.051, 8.38, 15.001], [6.005, 9.768, 13.026], [0.009, 0.069, 16.949], [0.021, 1.536, 18.937], [2.006, 2.949, 18.947], [1.979, 4.261, 16.92], [0.087, 0.165, 20.965], [0.018, 1.514, 23.01], [1.997, 2.941, 23.015], [2.019, 4.304, 20.973], [0.018, 5.707, 16.894], [0.018, 7.13, 18.88], [1.999, 8.576, 18.958], [1.979, 9.909, 16.896], [7.988, 5.662, 20.837], [0.013, 7.129, 22.974], [2.082, 8.66, 23.017], [2.027, 10.01, 20.97], [3.99, -0.001, 16.967], [3.98, 1.528, 18.894], [5.989, 2.92, 18.949], [6.014, 4.264, 16.901], [3.918, 0.215, 20.94], [3.982, 1.523, 23.01], [5.997, 2.921, 23.02], [5.973, 4.294, 20.974], [3.982, 5.641, 16.967], [3.982, 7.122, 18.927], [5.996, 8.5, 18.856], [6.015, 9.919, 16.879], [3.998, 5.754, 20.978], [3.975, 7.14, 23.021], [5.901, 8.58, 23.101], [5.974, 9.99, 20.961], [0.004, 0.096, 25.031], [0.023, 1.532, 27.035], [2.013, 2.939, 27.006], [2.011, 4.309, 25.021], [0.088, 0.175, 29.066], [0.013, 1.432, 31.154], [2.001, 2.82, 30.968], [2.014, 4.308, 29.026], [0.016, 5.661, 25.091], [0.023, 7.111, 27.04], [2.004, 8.568, 27.099], [2.015, 9.994, 25.074], [7.994, 5.684, 29.019], [-0.013, 7.094, 31.189], [2.072, 8.616, 31.18], [2.023, 10.011, 29.125], [3.996, 0.117, 25.041], [3.974, 1.533, 27.025], [5.978, 2.908, 27.081], [5.98, 4.306, 25.062], [3.916, 0.212, 29.05], [3.981, 1.423, 31.164], [5.988, 2.847, 31.11], [5.978, 4.309, 29.108], [3.977, 5.729, 25.027], [3.98, 7.115, 27.046], [5.995, 8.476, 26.98], [5.98, 9.989, 25.063], [3.992, 5.763, 29.104], [4.003, 7.128, 31.165], [5.908, 8.575, 31.16], [5.98, 10.017, 29.047]]}, "run_times": ["r²SCAN+rVV10 relaxation of a strained layer in VASP, 2 runs (32 atoms): 1,454 to 3,127 s each on 16 vCPUs (AMD EPYC, Intel Xeon).", "r²SCAN and HSE06 levels of a strained layer in VASP, 2 runs (32 atoms): 1,881 to 3,406 s each on 16 vCPUs (AMD EPYC, Intel Xeon).", "r²SCAN levels of a strained layer, without and with spin–orbit coupling, in VASP, 2 runs (32 atoms): 785 to 955 s each on 16 vCPUs (AMD EPYC, Intel Xeon).", "r²SCAN relaxation of the superlattice in VASP (128 atoms): 3,423 s on 60 vCPUs (AMD EPYC)."]}